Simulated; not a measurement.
{"series": "Capture at the (+1/0) level of In_Si in silicon, alone and with a neighbouring defect", "what_changes": "the neighbour", "about": "These values are gathered from the members' own records, and the series may have further members that aren't given here. A pair of members is compared in the methods that have both. The methods disagree on it if two put it in opposite orders, each by more than any stated margin, and it's otherwise too close to tell if one is within that margin. Signs are counted likewise. A percentage is null where the mean size is within the margin. Agreement between methods doesn't show that they're right.", "quantities": [{"quantity": "the level above the valence band, in eV", "methods_and_checks": ["DFT, in supercells of 120 to 224 sites, with the screened hybrid HSE06, r²SCAN with 1/ε∞ of exact exchange (DD-r²SCAN), the middle-range hybrid HISS and plain r²SCAN. Each has its own band edges and its own curves, along the line between the two charges' minima. A small v is a vacancy. HSE06's levels passed their lab check, missing 55 measured ones, mostly in Si, Ge and GaN, by 0.13 eV on average (10% of the gap), while HISS's and r²SCAN's failed it. HSE06's differences within a host missed by 0.14 eV, nearly their own mean size, its only three in oxides were about 0.4 eV too shallow, and no gate oxide or silicon nitride was checked."], "members": [{"member": "In_Si–v_Si", "note": "Its own record has further notes. In In_Si–v_Si(+1), In has left its site. In In_Si–v_Si(0), In has left its site.", "HSE06": 0.36, "DD-r²SCAN": 0.34, "HISS": 0.48, "r²SCAN": 0.18}, {"member": "In_Si–O_i", "note": "Its own record has further notes. It's outside the gap in r²SCAN.", "DD-r²SCAN": 0.06, "r²SCAN": -0.08}, {"member": "In_Si–S_Si", "HSE06": 0.95, "DD-r²SCAN": 0.88, "HISS": 1.24, "r²SCAN": 0.62}, {"member": "In_Si–Cr_i", "HSE06": 0.34, "HISS": 0.44}, {"member": "In_Si–Fe_i", "note": "It's outside the gap in r²SCAN.", "HSE06": 0.17, "r²SCAN": -0.07}, {"member": "In_Si–Ni_i", "note": "Its own record has further notes.", "r²SCAN": 0.05}, {"member": "In_Si–Se_Si", "HSE06": 0.95, "DD-r²SCAN": 0.88, "HISS": 1.22, "r²SCAN": 0.61}, {"member": "In_Si–Te_Si", "note": "Its own record has further notes.", "HSE06": 1.06, "DD-r²SCAN": 1.01, "HISS": 1.35, "r²SCAN": 0.72}, {"member": "In_Si–Pt_Si", "note": "Its own record has further notes.", "HSE06": 0.4, "DD-r²SCAN": 0.39, "HISS": 0.49, "r²SCAN": 0.27}, {"member": "Au_Si–In_Si", "note": "Its own record has further notes.", "HISS": 0.24}]}, {"quantity": "the mean of the two charges' relaxation energies, in eV", "methods_and_checks": ["DFT, in supercells of 120 to 224 sites, with the screened hybrid HSE06, r²SCAN with 1/ε∞ of exact exchange (DD-r²SCAN), the middle-range hybrid HISS and plain r²SCAN. Each has its own band edges and its own curves, along the line between the two charges' minima. A small v is a vacancy. These missed their lab check: 20 in HSE06, mostly in GaN, were too large by 0.17 eV on average (53% of their mean), as an offset and not a factor, though changes within a host were good to 28%."], "members": [{"member": "In_Si–v_Si", "note": "Its own record has further notes. In In_Si–v_Si(+1), In has left its site. In In_Si–v_Si(0), In has left its site.", "HSE06": 0.04, "DD-r²SCAN": 0.03, "HISS": 0.05, "r²SCAN": 0.02}, {"member": "In_Si–O_i", "note": "Its own record has further notes.", "HSE06": 0.29, "DD-r²SCAN": 0.24, "HISS": 0.35, "r²SCAN": 0.16}, {"member": "In_Si–S_Si", "HSE06": 0.05, "DD-r²SCAN": 0.05, "HISS": 0.05, "r²SCAN": 0.04}, {"member": "In_Si–Cr_i", "HSE06": 0.09, "DD-r²SCAN": 0.08, "r²SCAN": 0.07}, {"member": "In_Si–Fe_i", "note": "r²SCAN's rests on an extended curve.", "HSE06": 0.08, "DD-r²SCAN": 0.07, "HISS": 0.08, "r²SCAN": 0.06}, {"member": "In_Si–Ni_i", "note": "Its own record has further notes.", "DD-r²SCAN": 0.08, "HISS": 0.16, "r²SCAN": 0.05}, {"member": "In_Si–Se_Si", "HSE06": 0.05, "DD-r²SCAN": 0.05, "HISS": 0.05, "r²SCAN": 0.04}, {"member": "In_Si–Te_Si", "note": "Its own record has further notes.", "HSE06": 0.03, "DD-r²SCAN": 0.04, "HISS": 0.03, "r²SCAN": 0.02}, {"member": "In_Si–Pt_Si", "note": "Its own record has further notes.", "HSE06": 0.14, "HISS": 0.17}, {"member": "Au_Si–In_Si", "note": "Its own record has further notes.", "HSE06": 0.07, "DD-r²SCAN": 0.06, "r²SCAN": 0.03}]}, {"quantity": "the classical barrier to capturing an electron, in eV, where the level is in the gap and the curves give one under 2.5"}, {"quantity": "the classical barrier to capturing a hole, in eV, where the level is in the gap and the curves give one under 2.5", "methods_and_checks": ["DFT, in supercells of 120 to 224 sites, with the screened hybrid HSE06, r²SCAN with 1/ε∞ of exact exchange (DD-r²SCAN), the middle-range hybrid HISS and plain r²SCAN. Each has its own band edges and its own curves, along the line between the two charges' minima. A small v is a vacancy. These missed their lab check: half of 16 in HSE06 were 0.12 to 2.3 eV where the measured activation energy is under 0.09, so a high one doesn't show that the real capture is slow."], "members": [{"member": "In_Si–v_Si", "note": "Its own record has further notes. In In_Si–v_Si(+1), In has left its site. In In_Si–v_Si(0), In has left its site. DD-r²SCAN's rests on an extended curve."}, {"member": "In_Si–O_i", "note": "Its own record has further notes.", "HSE06": 0.03, "DD-r²SCAN": 0.03, "HISS": 0.02}, {"member": "In_Si–S_Si", "note": "HSE06's is over 2.5."}, {"member": "In_Si–Cr_i", "note": "HSE06's and r²SCAN's rest on an extended curve.", "r²SCAN": 0.07}, {"member": "In_Si–Fe_i", "note": "HSE06's, DD-r²SCAN's and HISS's rest on an extended curve.", "HSE06": 0.03, "DD-r²SCAN": 0.01}, {"member": "In_Si–Ni_i", "note": "Its own record has further notes.", "HSE06": 0.0, "DD-r²SCAN": 0.02, "HISS": 0.0, "r²SCAN": 0.0}, {"member": "In_Si–Se_Si", "note": "HSE06's is over 2.5."}, {"member": "In_Si–Te_Si", "note": "Its own record has further notes. HSE06's is over 2.5. r²SCAN's rests on an extended curve."}, {"member": "In_Si–Pt_Si", "note": "Its own record has further notes. HSE06's is 0.1 to 0.2, by where the extension begins."}, {"member": "Au_Si–In_Si", "note": "Its own record has further notes. HSE06's and DD-r²SCAN's rest on an extended curve."}]}]}